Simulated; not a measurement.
{"formula": "Ni14GeAs", "space_group": "P4/mmm", "property": "magnetic ground state among collinear orders", "method": {"name": "r²SCAN", "program": "dft", "known_error": "On metals of V to Ni other than oxides and halides in our tests, it told rightly whether a magnet has a net moment or is an antiferromagnet in 82 of 96, made strong magnets' net moments 14% too large on average, and gave moments to 13 of 22 that have no magnetic order. Its competing phases and elements may have used any of our builds. Put on one zero, their energies agreed within 0.13 meV per atom in nine of ten, but about one magnetic run in fifty ended in another state."}, "notes": ["The moments are spins alone, and a site's is that within a sphere whose radius is about 0.4 of its atom's shortest bond.", "A label such as Ni1 counts that element's sites, in the structure's order.", "Moments that are too large can reverse the polarisation's sign, as they do in iron.", "In our tests r²SCAN made most magnetic metals' net moments too large, a few by over half. A weak moment can be several times too large, and even a large one may not be real."], "caution": "Some of these results are doubtful; see the notes after them.", "structure": {"cell": {"a": 4.983, "c": 6.996}, "sites": [["Ni", "1a", 0, 0, 0], ["Ni", "1c", 0.5, 0.5, 0], ["Ni", "2e", 0, 0.5, 0.5], ["Ni", "2f", 0, 0.5, 0], ["Ni", "8r", 0.2498, 0.2498, 0.2455], ["Ge", "1b", 0, 0, 0.5], ["As", "1d", 0.5, 0.5, 0.5]], "relaxed_in": "r²SCAN", "starting_structure": "a calculated one from the Alexandria database"}, "values": {"magnetic_order": "ferromagnetic", "kind_of_order_is_decided_in_this_method": false, "net_moment_μB_per_formula_unit": 7.71, "magnetisation_T": 0.52, "site_moments_μB": {"Ni1": 0.89, "Ni2": 0.89, "Ni3": [0.3, 0.25], "Ni4": [0.81, 0.78], "Ni5": 0.56}, "spin_polarisation_at_fermi_level_percent": -71, "list_of_orders": [{"order": "parallel spins", "energy_meV_per_magnetic_atom": -1.6}, {"order": "spins opposed in none of the Ni1–Ni5 pairs at 2.46 Å, none of the Ni1–Ni4 pairs at 2.49 Å, none of the Ni1–Ni2 pairs at 3.52 Å and all of the Ni5–Ni5 pairs at 3.57 Å", "energy_meV_per_magnetic_atom": 1.3}, {"order": "spins opposed in half of the Ni1–Ni5 pairs at 2.46 Å, half of the Ni1–Ni4 pairs at 2.49 Å, all of the Ni1–Ni2 pairs at 3.52 Å and all of the Ni5–Ni5 pairs at 3.57 Å (0.2 to 0.6 μB on Ni)", "energy_meV_per_magnetic_atom": 46}]}, "ground_state": {"method": "r²SCAN", "program": "dft", "energy_above_hull_meV_per_atom": 45}, "notes_on_the_results": {"notes": ["By their coarse meshes of k-points, the list's energies can be several meV off.", "The polarisation is averaged over about 0.1 eV, and is negative since it favours the minority spin.", "The magnetic order is undecided, since the lowest states are too close to rank with confidence. One of them has opposed spins and no net moment, and the values are for another.", "This is the lowest state found from 60 collinear starts. The list's distances and energies, per magnetic atom, are from rougher runs with fewer k-points, on the structure relaxed from parallel spins. With the two compared states relaxed and with the full k-points, the best other state lies 2.8 meV per magnetic atom higher. The list leaves out further states, from +49 up. The atoms that count as magnetic here are 6/7 of the Ni."]}}